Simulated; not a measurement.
{"formula": "C9H5CrNO4", "space_group": "P2_1/c", "property": "point defect", "of": {"defect": "F on O's site", "site": ["O", "4e", 0.4533, 0.6182, 0.0543]}, "method": {"name": "HSE06 supercell at one k-point, with the atoms held where r²SCAN+rVV10 left them after a search in PBEsol, and corrected for its size", "program": "VASP 6.6.1, with our DFT code for the band gap and the permittivities, and pydefect 0.10.1 for the correction"}, "notes": ["Charges from +1 to −1 were calculated, in a supercell of 160 atoms whose images lie 11.8 Å apart. There, at one mean-value k-point, away from Γ, VASP relaxed 13 defect structures with PBEsol, and then, with r²SCAN+rVV10, the best at each charge that the defect held. A relaxation stops, often at its first step in the second functional, once it is predicted to gain under 4 meV more in the first or 8 meV in the second, and that gain is counted. One that runs out of steps may have up to 50 meV left. The size correction (after Kumagai and Oba) uses a static permittivity of 3.4 to 5.1 by axis. Of three sites it is on the one that is lowest at a charge of +1, by 0.44 and 0.71 eV in PBEsol. Its other charges were started only there, and on another site its levels may differ. Of the four sites that O has, only three were calculated.", "Only the nearest neighbours are listed, so longer bonds may be left out.", "In such a compound of Cr, HSE06's gap may be too wide as well as too narrow, and the levels' depths err with it."], "caution": "Some of these results are doubtful; see the notes after them.", "structure": {"cell": {"a": 8.034, "b": 8.649, "c": 12.199, "beta": 91.98}, "sites": [["N", "4e", 0.229, 0.0442, 0.4038], ["H", "4e", 0.0557, 0.6007, 0.828], ["H", "4e", 0.1303, 0.6673, 0.5582], ["H", "4e", 0.1807, 0.5813, 0.1518], ["H", "4e", 0.1619, 0.1018, 1.0066], ["H", "4e", 0.4654, 0.1627, 0.9863], ["Cr", "4e", 0.4415, 0.5935, 0.8856], ["C", "4e", 0.0283, 0.7469, 0.5693], ["C", "4e", 0.0574, 0.6123, 0.1215], ["C", "4e", 0.074, 0.0108, 0.367], ["C", "4e", 0.1318, 0.2107, 0.9672], ["C", "4e", 0.2584, 0.1826, 0.4509], ["C", "4e", 0.3331, 0.7257, 0.3613], ["C", "4e", 0.3653, 0.1656, 0.6706], ["C", "4e", 0.3974, 0.5524, 0.7389], ["C", "4e", 0.4325, 0.2154, 0.48], ["O", "4e", 0.2458, 0.211, 0.7103], ["O", "4e", 0.2647, 0.6081, 0.3498], ["O", "4e", 0.3665, 0.5343, 0.6466], ["O", "4e", 0.4533, 0.6182, 0.0543]], "relaxed_in": "r²SCAN+rVV10", "starting_structure": "a measured one from the Crystallography Open Database"}, "values": {"host_band_gap_eV": 2.69, "stable_charges": [0, -1], "transition_levels": [{"charges": "0/-1", "above_valence_band_eV": 2.16, "below_conduction_band_eV": 0.54}]}, "ground_state": {"method": "r²SCAN+rVV10", "program": "our DFT code", "energy_above_hull_meV_per_atom": 393, "magnetic_order": "none"}, "notes_on_the_results": {"notes": ["VASP then ran HSE06 on three of the defect's structures and on the perfect cell, with the atoms held. Those are the states that were stable in r²SCAN or might become so, and the hybrid hasn't tested any other charge. The valence-band top is the perfect cell's highest level, moved by r²SCAN's step from its k-point to the true top, and the gap of 2.7 eV is HSE06's by our DFT code.", "As the Fermi level rises through the gap, the defect's charge goes from 0 to −1. (0/−1) lies 2.16 eV above the valence-band top and 0.54 eV below the conduction-band bottom. No positive state was found to be stable in the gap.", "Counting from the valence-band top, the study from r²SCAN+rVV10's energies, in the same gap, has (0/−1) at 1.90 eV.", "At a charge of 0, with one unpaired electron and 82% of the atoms' spin on one Cr, it has 2 Cr at 2.01 to 2.04 Å and 1 H at 2.23 Å, where O had 1 C at 1.32 Å and 2 Cr at 2.07 to 2.14 Å (of which 1 C is now 2.62 Å away), and lies 0.5 Å off the site, and one C atom has moved 1.0 Å away from the defect's site. At a charge of −1, it has 2 Cr at 2.03 Å and 1 H at 2.13 Å, where O had 1 C at 1.32 Å and 2 Cr at 2.07 to 2.14 Å (of which 1 C is now 2.63 Å away), and lies 0.5 Å off the site, and one C atom has moved 1.0 Å away from the defect's site.", "At a charge of 0, HSE06 leaves a force of 0.9 eV/Å, net of any in the perfect cell, on an atom, so that state might gain up to some tenths of an eV by relaxing.", "The remaining notes are on the crystal's structure and ground state.", "Its volume ends 8% smaller than in the measured structure from which it began. The calculation leaves out thermal and zero-point expansion.", "In our tests on crystals of molecules, so narrow a gap in r²SCAN+rVV10 was typically 25 to 40% narrower than HSE06's."], "on_the_method": {"known_error": "Twenty donors' levels were 0.13 eV from measured ones on average, but the eight deeper than 0.1 eV were 0.3 off and the worst 1.2."}}, "run_times": {"this_property": ["Our DFT code, r²SCAN single point, 2 runs (80 atoms): 8 s (12 k-points) and 38 s (60 k-points) on 16 vCPUs.", "Our DFT code, r²SCAN single point with band energies, 3 runs (80 atoms): from 21 s (12 k-points, bands at 29 k-points) to 40 s (12 k-points, bands at 81 k-points) on 16 vCPUs, summing to 89 s.", "Our DFT code, HSE06 single point with band energies (80 atoms, 12 k-points, bands at 1 k-point): 5.1 min on 32 vCPUs (Intel Xeon).", "Our DFT code, r²SCAN DFPT Γ-point phonons, permittivity and Born charges with their ground state (80 atoms, 24 k-points, further k-points of its own for the field's response): 14 min on 16 vCPUs (Intel Xeon).", "pydefect, finite-size charge corrections, 14 runs: 2 to 5 s each on 4 vCPUs, summing to 43 s.", "Its runs, timed or not, include those on the perfect crystal, and the semilocal search for the defect's structures."]}}